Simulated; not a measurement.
{"series": "Core levels of the products of the adsorption of the monoaminosilanes on bare RuAl(110)", "what_changes": "the amino group", "about": "These values are gathered from the members' own records, and the series may have further members that aren't given here. A pair of members is compared in the methods that have both. The methods disagree on it if two put it in opposite orders, each by more than any stated margin, and it's otherwise too close to tell if one is within that margin. Signs are counted likewise. A percentage is null where the mean size is within the margin. Agreement between methods doesn't show that they're right.", "quantities": [{"quantity": "Si 2p3/2 binding energy from the Fermi level, in eV", "methods_and_checks": ["Plane-wave PAW DFT in VASP 6.6.1, as the difference of total energies with and without a core hole, corrected on a surface for the hole's periodic images. Each functional takes the same structure, which r²SCAN+rVV10 in our DFT code relaxed, mostly from a learned potential's proposal. Each element's binding energies are tied to one measured line, so the functionals' agreement on their size shows little, and it's their changes between members that test them. The runs have a frozen core, and on our test molecules r²SCAN's 2p shifts of Al, Si, P and S were on average 6 to 7% larger than all-electron PySCF's, by up to 0.6 eV, and some metals' were off by as large a share or more. A small shift whose initial- and final-state parts nearly cancel can be off by a larger one. A member with unlike atoms of an element gives the sort that its note names. Unless the quantity names an element, that atom can be of another element from one member to the next, as the one that binds comes first. Outside metals each face has its own zero, its vacuum level, so a change of binding energy between faces includes that of their potentials, and spectra wouldn't show it as it stands. Members can differ in their site and coverage, and their own records have the known errors."], "members": [{"member": "SiH3(NMe2)", "note": "2p3/2 of Si in C2H7NSi, bonded to H and N, and to 2 Ru and Al of the surface; its sort is unchecked against measurements", "r²SCAN": 99.24, "RPBE": 99.32, "PBEsol": 99.37}, {"member": "SiH3(NEt2)", "note": "2p3/2 of Si in C4H11NSi, bonded to H and N, and to 2 Ru and Al of the surface; its sort is unchecked against measurements", "r²SCAN": 99.27, "RPBE": 99.34, "PBEsol": 99.4}, {"member": "SiH3(NiPr2)", "note": "2p3/2 of Si in C6H15NSi, bonded to H and N, and to 2 Ru and Al of the surface; its sort is unchecked against measurements", "r²SCAN": 99.77, "RPBE": 99.81, "PBEsol": 99.84}, {"member": "SiH3(NSi2H6)", "note": "2p3/2 of Si in H4NSi3, bonded to H and N, and to 2 Ru and 2 Al of the surface; its sort is unchecked against measurements", "r²SCAN": 99.44, "RPBE": 99.5, "PBEsol": 99.57}], "agreement": {"margin": 0.1, "all methods": {"on_each_member's_sign": {"agree": 4, "disagree": 0}, "on_each_pair's_order": {"agree": 5, "disagree": 0, "too_close_to_tell": 1}}, "RPBE against r²SCAN": {"on_each_member's_sign": {"agree": 4, "disagree": 0}, "on_each_pair's_order": {"agree": 5, "disagree": 0, "too_close_to_tell": 1}, "mean_difference": 0.0625, "mean_absolute_difference_as_percent_of_the_mean_size": 0.1, "mean_absolute_difference_in_changes_between_members_as_percent_of_their_mean_size": 7.4}, "PBEsol against r²SCAN": {"on_each_member's_sign": {"agree": 4, "disagree": 0}, "on_each_pair's_order": {"agree": 5, "disagree": 0, "too_close_to_tell": 1}, "mean_difference": 0.115, "mean_absolute_difference_as_percent_of_the_mean_size": 0.1, "mean_absolute_difference_in_changes_between_members_as_percent_of_their_mean_size": 10.2}}}, {"quantity": "shift of the named atom's line from the free molecule's, in eV", "methods_and_checks": ["Plane-wave PAW DFT in VASP 6.6.1, as the difference of total energies with and without a core hole, corrected on a surface for the hole's periodic images. Each functional takes the same structure, which r²SCAN+rVV10 in our DFT code relaxed, mostly from a learned potential's proposal. Each element's binding energies are tied to one measured line, so the functionals' agreement on their size shows little, and it's their changes between members that test them. The runs have a frozen core, and on our test molecules r²SCAN's 2p shifts of Al, Si, P and S were on average 6 to 7% larger than all-electron PySCF's, by up to 0.6 eV, and some metals' were off by as large a share or more. A small shift whose initial- and final-state parts nearly cancel can be off by a larger one. A member with unlike atoms of an element gives the sort that its note names. Unless the quantity names an element, that atom can be of another element from one member to the next, as the one that binds comes first. Outside metals each face has its own zero, its vacuum level, so a change of binding energy between faces includes that of their potentials, and spectra wouldn't show it as it stands. Members can differ in their site and coverage, and their own records have the known errors."], "members": [{"member": "SiH3(NMe2)", "note": "2p3/2 of Si in C2H7NSi, bonded to H and N, and to 2 Ru and Al of the surface; counted from free SiH3(NMe2)'s Si bonded to 3 H and N; its sort is unchecked against measurements", "r²SCAN": -2.72, "RPBE": -2.76, "PBEsol": -2.52}, {"member": "SiH3(NEt2)", "note": "2p3/2 of Si in C4H11NSi, bonded to H and N, and to 2 Ru and Al of the surface; counted from free SiH3(NEt2)'s Si bonded to 3 H and N; its sort is unchecked against measurements", "r²SCAN": -2.53, "RPBE": -2.56, "PBEsol": -2.32}, {"member": "SiH3(NiPr2)", "note": "2p3/2 of Si in C6H15NSi, bonded to H and N, and to 2 Ru and Al of the surface; counted from free SiH3(NiPr2)'s Si bonded to 3 H and N; its sort is unchecked against measurements", "r²SCAN": -1.9, "RPBE": -1.96, "PBEsol": -1.75}, {"member": "SiH3(NSi2H6)", "note": "2p3/2 of Si in H4NSi3, bonded to H and N, and to 2 Ru and 2 Al of the surface; counted from free SiH3(NSi2H6)'s Si bonded to 3 H and N; its sort is unchecked against measurements", "r²SCAN": -2.98, "RPBE": -3.0, "PBEsol": -2.74}], "agreement": {"margin": 0.1, "all methods": {"on_each_member's_sign": {"agree": 4, "disagree": 0}, "on_each_pair's_order": {"agree": 6, "disagree": 0}}, "RPBE against r²SCAN": {"on_each_member's_sign": {"agree": 4, "disagree": 0}, "on_each_pair's_order": {"agree": 6, "disagree": 0}, "mean_difference": -0.0375, "mean_absolute_difference_as_percent_of_the_mean_size": 1.5, "mean_absolute_difference_in_changes_between_members_as_percent_of_their_mean_size": 3.8}, "PBEsol against r²SCAN": {"on_each_member's_sign": {"agree": 4, "disagree": 0}, "on_each_pair's_order": {"agree": 6, "disagree": 0}, "mean_difference": 0.2, "mean_absolute_difference_as_percent_of_the_mean_size": 7.9, "mean_absolute_difference_in_changes_between_members_as_percent_of_their_mean_size": 8.2}}}, {"quantity": "N 1s binding energy from the Fermi level, in eV", "methods_and_checks": ["Plane-wave PAW DFT in VASP 6.6.1, as the difference of total energies with and without a core hole, corrected on a surface for the hole's periodic images. Each functional takes the same structure, which r²SCAN+rVV10 in our DFT code relaxed, mostly from a learned potential's proposal. Each element's binding energies are tied to one measured line, so the functionals' agreement on their size shows little, and it's their changes between members that test them. The runs have a frozen core, and on our test molecules r²SCAN's 2p shifts of Al, Si, P and S were on average 6 to 7% larger than all-electron PySCF's, by up to 0.6 eV, and some metals' were off by as large a share or more. A small shift whose initial- and final-state parts nearly cancel can be off by a larger one. A member with unlike atoms of an element gives the sort that its note names. Unless the quantity names an element, that atom can be of another element from one member to the next, as the one that binds comes first. Outside metals each face has its own zero, its vacuum level, so a change of binding energy between faces includes that of their potentials, and spectra wouldn't show it as it stands. Members can differ in their site and coverage, and their own records have the known errors."], "members": [{"member": "SiH3(NMe2)", "note": "1s of N in C2H7NSi, bonded to 2 C and Si, and to Al of the surface; its sort is unchecked against measurements", "r²SCAN": 398.47, "RPBE": 398.51, "PBEsol": 398.61}, {"member": "SiH3(NEt2)", "note": "1s of N in C4H11NSi, bonded to 2 C and Si, and to Al of the surface; its sort is unchecked against measurements", "r²SCAN": 398.37, "RPBE": 398.41, "PBEsol": 398.53}, {"member": "SiH3(NiPr2)", "note": "1s of N in C6H15NSi, bonded to 2 C and Si; its sort is unchecked against measurements", "r²SCAN": 398.23, "RPBE": 398.27, "PBEsol": 398.4}, {"member": "SiH3(NSi2H6)", "note": "1s of N in H4NSi3, bonded to 3 Si; its sort is unchecked against measurements", "r²SCAN": 396.25, "RPBE": 396.33, "PBEsol": 396.51}], "agreement": {"margin": 0.1, "all methods": {"on_each_member's_sign": {"agree": 4, "disagree": 0}, "on_each_pair's_order": {"agree": 5, "disagree": 0, "too_close_to_tell": 1}}, "RPBE against r²SCAN": {"on_each_member's_sign": {"agree": 4, "disagree": 0}, "on_each_pair's_order": {"agree": 5, "disagree": 0, "too_close_to_tell": 1}, "mean_difference": 0.05, "mean_absolute_difference_as_percent_of_the_mean_size": 0.0, "mean_absolute_difference_in_changes_between_members_as_percent_of_their_mean_size": 1.8}, "PBEsol against r²SCAN": {"on_each_member's_sign": {"agree": 4, "disagree": 0}, "on_each_pair's_order": {"agree": 5, "disagree": 0, "too_close_to_tell": 1}, "mean_difference": 0.182, "mean_absolute_difference_as_percent_of_the_mean_size": 0.0, "mean_absolute_difference_in_changes_between_members_as_percent_of_their_mean_size": 5.4}}}, {"quantity": "C 1s binding energy from the Fermi level, in eV", "methods_and_checks": ["Plane-wave PAW DFT in VASP 6.6.1, as the difference of total energies with and without a core hole, corrected on a surface for the hole's periodic images. Each functional takes the same structure, which r²SCAN+rVV10 in our DFT code relaxed, mostly from a learned potential's proposal. Each element's binding energies are tied to one measured line, so the functionals' agreement on their size shows little, and it's their changes between members that test them. The runs have a frozen core, and on our test molecules r²SCAN's 2p shifts of Al, Si, P and S were on average 6 to 7% larger than all-electron PySCF's, by up to 0.6 eV, and some metals' were off by as large a share or more. A small shift whose initial- and final-state parts nearly cancel can be off by a larger one. A member with unlike atoms of an element gives the sort that its note names. Unless the quantity names an element, that atom can be of another element from one member to the next, as the one that binds comes first. Outside metals each face has its own zero, its vacuum level, so a change of binding energy between faces includes that of their potentials, and spectra wouldn't show it as it stands. Members can differ in their site and coverage, and their own records have the known errors."], "members": [{"member": "SiH3(NMe2)", "note": "1s of C in C2H7NSi, bonded to 3 H and N; its sort is unchecked against measurements", "r²SCAN": 285.31, "RPBE": 285.29, "PBEsol": 285.23}, {"member": "SiH3(NEt2)", "note": "1s of C in C4H11NSi, bonded to 2 H, N and C; its sort is unchecked against measurements", "r²SCAN": 285.4, "RPBE": 285.37, "PBEsol": 285.36}, {"member": "SiH3(NiPr2)", "note": "1s of C in C6H15NSi, bonded to H, N and 2 C; its sort is unchecked against measurements", "r²SCAN": 285.59, "RPBE": 285.58, "PBEsol": 285.62}], "agreement": {"margin": 0.1, "all methods": {"on_each_member's_sign": {"agree": 3, "disagree": 0}, "on_each_pair's_order": {"agree": 2, "disagree": 0, "too_close_to_tell": 1}}, "RPBE against r²SCAN": {"on_each_member's_sign": {"agree": 3, "disagree": 0}, "on_each_pair's_order": {"agree": 2, "disagree": 0, "too_close_to_tell": 1}, "mean_difference": -0.02, "mean_absolute_difference_as_percent_of_the_mean_size": 0.0, "mean_absolute_difference_in_changes_between_members_as_percent_of_their_mean_size": 7.1}, "PBEsol against r²SCAN": {"on_each_member's_sign": {"agree": 3, "disagree": 0}, "on_each_pair's_order": {"agree": 2, "disagree": 0, "too_close_to_tell": 1}, "mean_difference": -0.03, "mean_absolute_difference_as_percent_of_the_mean_size": 0.0, "mean_absolute_difference_in_changes_between_members_as_percent_of_their_mean_size": 39.3}}}, {"quantity": "shift from the substrate's own line, of a surface atom that the species has changed, in eV", "methods_and_checks": ["Plane-wave PAW DFT in VASP 6.6.1, as the difference of total energies with and without a core hole, corrected on a surface for the hole's periodic images. Each functional takes the same structure, which r²SCAN+rVV10 in our DFT code relaxed, mostly from a learned potential's proposal. Each element's binding energies are tied to one measured line, so the functionals' agreement on their size shows little, and it's their changes between members that test them. The runs have a frozen core, and on our test molecules r²SCAN's 2p shifts of Al, Si, P and S were on average 6 to 7% larger than all-electron PySCF's, by up to 0.6 eV, and some metals' were off by as large a share or more. A small shift whose initial- and final-state parts nearly cancel can be off by a larger one. A member with unlike atoms of an element gives the sort that its note names. Unless the quantity names an element, that atom can be of another element from one member to the next, as the one that binds comes first. Outside metals each face has its own zero, its vacuum level, so a change of binding energy between faces includes that of their potentials, and spectra wouldn't show it as it stands. Members can differ in their site and coverage, and their own records have the known errors."], "members": [{"member": "SiH3(NMe2)", "note": "3d5/2 of surface Ru bonded to H, 6 Al and 4 Ru, and to Si of the species; its sort is unchecked against measurements", "r²SCAN": 0.28, "RPBE": 0.26, "PBEsol": 0.23}, {"member": "SiH3(NEt2)", "note": "3d5/2 of surface Ru bonded to H, 6 Al and 4 Ru, and to Si of the species; its sort is unchecked against measurements", "r²SCAN": 0.28, "RPBE": 0.27, "PBEsol": 0.24}, {"member": "SiH3(NiPr2)", "note": "3d5/2 of surface Ru bonded to H, 6 Al and 4 Ru, and to Si of the species; its sort is unchecked against measurements", "r²SCAN": 0.28, "RPBE": 0.26, "PBEsol": 0.24}, {"member": "SiH3(NSi2H6)", "note": "3d5/2 of surface Ru bonded to H, 6 Al and 4 Ru, and to Si of the species; its sort is unchecked against measurements", "r²SCAN": 0.25, "RPBE": 0.23, "PBEsol": 0.2}], "agreement": {"margin": 0.1, "all methods": {"on_each_member's_sign": {"agree": 4, "disagree": 0}, "on_each_pair's_order": {"agree": 0, "disagree": 0, "too_close_to_tell": 6}}, "RPBE against r²SCAN": {"on_each_member's_sign": {"agree": 4, "disagree": 0}, "on_each_pair's_order": {"agree": 0, "disagree": 0, "too_close_to_tell": 6}, "mean_difference": -0.0175, "mean_absolute_difference_as_percent_of_the_mean_size": 6.4, "mean_absolute_difference_in_changes_between_members_as_percent_of_their_mean_size": null}, "PBEsol against r²SCAN": {"on_each_member's_sign": {"agree": 4, "disagree": 0}, "on_each_pair's_order": {"agree": 0, "disagree": 0, "too_close_to_tell": 6}, "mean_difference": -0.045, "mean_absolute_difference_as_percent_of_the_mean_size": 16.5, "mean_absolute_difference_in_changes_between_members_as_percent_of_their_mean_size": null}}}]}